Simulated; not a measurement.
{"formula": "Ba2CdAl7", "space_group": "P-4m2", "property": "electric field gradients and quadrupole couplings", "method": {"name": "r²SCAN", "program": "dft", "known_error": "In our tests on 74 crystals, 83 quadrupole couplings of various elements lay typically 10% from the measured ones, and within 25% four times in five, though small ones can be far off."}, "notes": ["The gradients are for atoms at rest. Vzz is the tensor's principal value of largest size. A coupling is the size of eQVzz/h, for the isotope's tabulated quadrupole moment Q (Stone, IAEA, INDC(NDS)-0833, 2021). A site's number counts its element's sites in the structure's order."], "caution": "Some of these results are doubtful; see the notes after them.", "values": {"sites": {"Ba": {"Vzz_1e21_V_per_m2": 2.99, "asymmetry": 0.54, "isotope": "137Ba", "quadrupole_coupling_size_MHz": 17.1, "highest_NQR_line_MHz": 8.94}, "Cd": {"Vzz_1e21_V_per_m2": -7.49, "asymmetry": 0.0}, "Al1": {"Vzz_1e21_V_per_m2": -1.91, "asymmetry": 0.0, "Vzz_axis": "along c", "isotope": "27Al", "quadrupole_coupling_size_MHz": 6.78, "highest_NQR_line_MHz": 2.04}, "Al2": {"Vzz_1e21_V_per_m2": -2.08, "asymmetry": 0.0, "Vzz_axis": "along c", "isotope": "27Al", "quadrupole_coupling_size_MHz": 7.39, "highest_NQR_line_MHz": 2.22}, "Al3": {"Vzz_1e21_V_per_m2": -2.23, "asymmetry": 0.0, "Vzz_axis": "along c", "isotope": "27Al", "quadrupole_coupling_size_MHz": 7.9, "highest_NQR_line_MHz": 2.37}, "Al4": {"Vzz_1e21_V_per_m2": -0.54, "asymmetry": 0.21, "Vzz_axis": "along c (towards a neighbouring Al)", "isotope": "27Al", "quadrupole_coupling_size_MHz": 1.92, "highest_NQR_line_MHz": 0.57}, "Al5": {"Vzz_1e21_V_per_m2": -0.41, "asymmetry": 0.32, "Vzz_axis": "along c (towards a neighbouring Al)", "isotope": "27Al", "quadrupole_coupling_size_MHz": 1.45, "highest_NQR_line_MHz": 0.426}}}, "structure": {"cell": {"a": 4.585, "c": 11.459}, "sites": [["Ba", "2g", 0, 0.5, 0.2539], ["Cd", "1a", 0, 0, 0], ["Al", "1b", 0.5, 0.5, 0], ["Al", "1c", 0.5, 0.5, 0.5], ["Al", "1d", 0, 0, 0.5], ["Al", "2g", 0, 0.5, 0.63], ["Al", "2g", 0, 0.5, 0.8658]], "relaxed_in": "r²SCAN", "starting_structure": "a calculated one from the Alexandria database"}, "ground_state": {"method": "r²SCAN", "program": "dft", "energy_above_hull_meV_per_atom": 5, "magnetic_order": "none"}, "notes_on_the_results": {"notes": ["By Löwdin's projections, Al1's p orbital along the axis of Vzz holds 0.79 electrons, and the two across it 0.75 each on average; Al2's p orbital along the axis of Vzz holds 0.78 electrons, and the two across it 0.64 each on average; Al3's p orbital along the axis of Vzz holds 0.78 electrons, and the two across it 0.63 each on average. These counts move charge from anions to cations, so they compare only between sites with like neighbours, and to about 0.03 electron. In our tests an imbalance of under 0.2 electron followed the gradient poorly.", "At Ba and Cd, a coarser mesh of k-points may change the gradient by up to a quarter, or by 0.04 × 10²¹ V/m² where it is small."]}, "run_times": {"this_property": ["r²SCAN single point with electric field gradients (10 atoms, 1,620 k-points): 16 s on 16 vCPUs (Intel Xeon).", "r²SCAN single point with electric field gradients (10 atoms, 768 k-points): 73 s on 4 vCPUs (Intel Xeon).", "r²SCAN single point (10 atoms, 384 k-points): 28 s on 4 vCPUs (Intel Xeon).", "Together these used 11 vCPU-minutes."]}}